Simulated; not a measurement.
{"formula": "Fe2VGa", "space_group": "P4/mmm", "property": "electric field gradients and quadrupole couplings", "method": {"name": "r²SCAN", "program": "dft", "known_error": "In our tests on 74 crystals, none a known magnet or with a U, 83 quadrupole couplings lay typically 10% from the measured ones, but small ones can be far off, and in four salts with nearly degenerate d orbitals Fe's Mössbauer splittings were mostly 1.6 to 3 times too large."}, "notes": ["The gradients are for atoms at rest. Vzz is the tensor's principal value of largest size. A coupling is the size of eQVzz/h, for the isotope's tabulated quadrupole moment Q (Stone, IAEA, INDC(NDS)-0833, 2021).", "The gradients are those of the magnetic state, whose order, uneven filling of the orbitals or slight distortion can give a site a gradient or an asymmetry that the structure's symmetry forbids. Where it makes a site's atoms differ, the largest is given. An NQR line leaves out the hyperfine field of that order, which would split it.", "The remaining notes are on the crystal's structure and ground state.", "r²SCAN puts the magnetic metals Cr, Fe and Co too low in energy beside many of their compounds, so one that has been made can seem unstable, most of all where that element is among its competing phases.", "r²SCAN can give a metal moments that are too large, or that the real one lacks, and can choose the wrong order."], "caution": "Some of these results are doubtful; see the notes after them.", "values": {"sites": {"Fe": {"Vzz_1e21_V_per_m2": -1.45, "asymmetry": 0.69}, "V": {"Vzz_1e21_V_per_m2": -2.51, "asymmetry": 0.72, "isotope": "51V", "quadrupole_coupling_size_MHz": 3.16, "highest_NQR_line_MHz": 0.639}, "Ga": {"Vzz_1e21_V_per_m2": -4.07, "asymmetry": 0.33, "Vzz_axis": "along c (towards a neighbouring V)", "isotope": "69Ga", "quadrupole_coupling_size_MHz": 16.8, "highest_NQR_line_MHz": 8.56}}}, "structure": {"cell": {"a": 2.927, "c": 5.628}, "sites": [["Fe", "2g", 0, 0, 0.2438], ["V", "1c", 0.5, 0.5, 0], ["Ga", "1d", 0.5, 0.5, 0.5]], "relaxed_in": "r²SCAN", "starting_structure": "a calculated one from the Open Quantum Materials Database"}, "ground_state": {"method": "r²SCAN", "program": "dft", "energy_above_hull_meV_per_atom": 88, "magnetic_order": "antiferromagnetic"}, "notes_on_the_results": {"notes": ["By Löwdin's projections, Ga's p orbital along the axis of Vzz holds 1.01 electrons, and the two across it 0.85 each on average. These counts move charge from anions to cations, so they compare only between sites with like neighbours, and to about 0.03 electron. In our tests an imbalance of under 0.2 electron followed the gradient poorly.", "At Fe and V, a coarser mesh of k-points may change the gradient by up to a quarter, or by 0.04 × 10²¹ V/m² where it is small.", "The remaining notes are on the crystal's structure and ground state.", "Another structure of this formula, one from the Materials Project in space group Fm-3m, lies 70 meV per atom below the crystal.", "In its magnetic order, a distortion strains the crystal by up to 1.9%, which is averaged out in the structure that is given."]}, "run_times": {"this_property": ["r²SCAN single point with electric field gradients, 2 runs (8 atoms, spin-polarised): 65 s (1,920 k-points) and 1.9 min (4,000 k-points) on 16 vCPUs (Intel Xeon).", "r²SCAN single point (8 atoms, 864 k-points, spin-polarised): 39 s on 16 vCPUs (Intel Xeon).", "Together these used 58 vCPU-minutes."]}}